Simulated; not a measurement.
{"formula": "ScMg3Pd12", "space_group": "P4/mmm", "property": "plasma frequency and Fermi velocity", "method": {"name": "r²SCAN", "program": "The DFT code and BoltzTraP2 26.3.1", "known_error": "In our tests on 28 metals, its plasma frequencies missed the measured ones by 13% in the median and were mostly too high, most of all in the magnets Fe and FeSn, at 1.7 and 2.6 times the measured."}, "notes": ["BoltzTraP2 interpolated the bands from 3750 irreducible k-points. The sums over the Fermi surface are at 300 K, without spin–orbit coupling. The plasma frequency is Drude's, unscreened. All electrons are taken to have one mean free path λ, which isn't calculated. Correlations that make electrons heavier are left out."], "structure": {"cell": {"a": 3.951, "c": 15.708}, "sites": [["Sc", "1a", 0, 0, 0], ["Mg", "1b", 0, 0, 0.5], ["Mg", "2g", 0, 0, 0.2518], ["Pd", "1c", 0.5, 0.5, 0], ["Pd", "1d", 0.5, 0.5, 0.5], ["Pd", "2h", 0.5, 0.5, 0.2515], ["Pd", "4i", 0, 0.5, 0.1265], ["Pd", "4i", 0, 0.5, 0.3759]], "relaxed_in": "r²SCAN", "starting_structure": "a calculated one from the Alexandria database"}, "values": {"plasma_frequency_eV": 4.5, "rms_fermi_velocity_1e5_m_per_s": 3.81, "resistivity_times_mean_free_path_1e-16_ohm_m2": 11.4, "lowest_plasma_frequency_eV": 3.92, "highest_plasma_frequency_eV": 4.76, "resistivity_times_mean_free_path_along_best_axis_1e-16_ohm_m2": 10.5, "resistivity_times_mean_free_path_along_worst_axis_1e-16_ohm_m2": 14.0}, "ground_state": {"method": "r²SCAN", "program": "dft", "energy_above_hull_meV_per_atom": 8, "magnetic_order": "none"}, "notes_on_the_results": {"notes": ["The plasma frequency is 4.76 eV in the ab plane and 3.92 along c, with a root mean square of 4.50. On their own k-mesh, these sums have 0.82 states per eV and atom at the Fermi level.", "The resistivity times λ is 10.5 × 10⁻¹⁶ Ω m² in the ab plane and 14.0 along c, with a harmonic mean of 11.4."]}, "run_times": {"this_property": ["r²SCAN single point with band energies, 18 runs (16 atoms, 196 k-points): from 11 s (bands at 44 k-points) to 72 s (bands at 625 k-points) on 16 vCPUs, summing to 11 min.", "BoltzTraP2, band interpolation and Boltzmann transport, 5 runs (16 atoms, 12 bands): from 5 s (44 irreducible k-points) to 18 s (1,377 irreducible k-points) on 4 vCPUs (Intel Xeon), summing to 47 s.", "BoltzTraP2, band interpolation and Boltzmann transport (16 atoms, 12 bands, 3,750 irreducible k-points): 83 s on 32 vCPUs (Intel Xeon).", "Together these used 3.6 vCPU-hours."]}}